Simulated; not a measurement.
{"formula": "CaMg2Au4Zn", "space_group": "R-3m", "property": "plasma frequency and Fermi velocity", "method": {"name": "r²SCAN", "program": "The DFT code and BoltzTraP2 26.3.1", "known_error": "In our tests on 28 metals, its plasma frequencies missed the measured ones by 13% in the median and were mostly too high, most of all in the magnets Fe and FeSn, at 1.7 and 2.6 times the measured."}, "notes": ["BoltzTraP2 interpolated the bands from 144 irreducible k-points. The sums over the Fermi surface are at 300 K, without spin–orbit coupling. The plasma frequency is Drude's, unscreened. All electrons are taken to have one mean free path λ, which isn't calculated. Correlations that make electrons heavier are left out."], "values": {"plasma_frequency_eV": 5.52, "rms_fermi_velocity_1e5_m_per_s": 8.8, "resistivity_times_mean_free_path_1e-16_ohm_m2": 15.0, "lowest_plasma_frequency_eV": 4.59, "highest_plasma_frequency_eV": 5.93, "resistivity_times_mean_free_path_along_best_axis_1e-16_ohm_m2": 13.4, "resistivity_times_mean_free_path_along_worst_axis_1e-16_ohm_m2": 19.9}, "structure": {"cell": {"a": 4.567, "c": 25.562}, "sites": [["Ca", "3a", 0, 0, 0], ["Mg", "6c", 0, 0, 0.24], ["Au", "6c", 0, 0, 0.1299], ["Au", "6c", 0, 0, 0.3977], ["Zn", "3b", 0, 0, 0.5]], "relaxed_in": "r²SCAN", "starting_structure": "a calculated one from the Alexandria database"}, "ground_state": {"method": "r²SCAN", "program": "dft", "energy_above_hull_meV_per_atom": 71, "magnetic_order": "none"}, "notes_on_the_results": {"notes": ["The plasma frequency is 5.93 eV in the ab plane and 4.59 along c, with a root mean square of 5.52. On their own k-mesh, these sums have 0.29 states per eV and atom at the Fermi level.", "The resistivity times λ is 13.4 × 10⁻¹⁶ Ω m² in the ab plane and 19.9 along c, with a harmonic mean of 15.0."]}, "run_times": {"this_property": ["r²SCAN single point with band energies (8 atoms, 338 k-points, bands at 58 k-points): 27 s on 4 vCPUs (Intel Xeon).", "r²SCAN single point with band energies, 2 runs (8 atoms, 338 k-points): 12 s (bands at 144 k-points) and 19 s (bands at 320 k-points) on 16 vCPUs (Intel Xeon).", "BoltzTraP2, band interpolation and Boltzmann transport, 2 runs (8 atoms): 10 s (6 bands, 144 irreducible k-points) and 11 s (5 bands, 58 irreducible k-points) on 4 vCPUs (AMD EPYC).", "Together these used 11 vCPU-minutes."]}}